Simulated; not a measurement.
{"formula": "TlPuO2(CO3)", "space_group": "P6_3/mmc", "property": "relaxed structure and formation energy", "method": {"name": "r²SCAN+U (U = 1 eV on Pu)", "program": "dft", "known_error": "On 18 oxides and halides of Np and Pu in our tests, each left out of the fit of its elements' energies, it missed measured formation enthalpies by 0.04 eV per atom on average, but, partly against estimated enthalpies, it put some halides 0.05 to 0.27 too low."}, "notes": ["A learned potential took the relaxation's first steps, and DFT finished it. No distortion of lower symmetry was looked for, except any that an order of spins or orbitals brings, so the crystal may be unstable against one.", "The values with spin–orbit coupling rest on a further run, with no atom moved and the spins started along c. All the others leave it out.", "The hull is built from a list of measured and predicted phases of these elements, in the same method. Most of those were relaxed by a learned potential and then loosely by DFT, which in a few left the potential's cell as it was.", "The energies of the metals with a U, and of O₂, F₂ and Cl₂, each have a shift that is fitted to measured formation enthalpies.", "The density takes Pu's mass number as 244.", "A label such as O1 counts that element's sites, in the structure's order.", "Our list of phases has no other structure of this formula, so none was compared.", "The moments on plutonium are the spins alone, without the orbital moment, which opposes the spin and is usually as large or larger. The real moments on plutonium, and their order, may be quite different, or they may vanish.", "Plutonium has no stable isotope, so this crystal is radioactive.", "Its gap is called direct or indirect in the zone of the magnetic cell, which is twice as large as the crystal's primitive cell and folds its bands.", "The formation energy isn't corrected for spin–orbit coupling.", "In our tests on NpO₂ and PuO₂, the gap in r²SCAN+U was 0.9 to 1.4 eV too narrow (against the measured gaps in McCleskey et al., J. Appl. Phys. 113, 013515, 2013).", "With spin–orbit coupling a gap in r²SCAN+U is usually too narrow, so it needn't be nearer the real one than the gap without.", "r²SCAN+U can choose the wrong magnetic order, or give one to a crystal that really has none."], "caution": "Some of these results are doubtful; see the notes after them.", "structure": {"cell": {"a": 5.109, "c": 10.629}, "sites": [["Tl", "2a", 0, 0, 0], ["Pu", "2c", "1/3", "2/3", 0.25], ["C", "2d", "1/3", "2/3", 0.75], ["O", "4f", "1/3", "2/3", 0.0804], ["O", "6h", 0.8118, 0.6236, 0.25]], "relaxed_in": "r²SCAN+U (U = 1 eV on Pu)", "before_relaxation": {"source": "a calculated one, made by putting other elements into a structure from the Materials Project or the Crystallography Open Database and relaxing it with the learned potential PET-OMat", "space_group": "P6_3/mmc", "cell": {"a": 5.151, "c": 11.018}, "sites": [["Tl", "2a", 0, 0, 0], ["Pu", "2c", "1/3", "2/3", 0.25], ["C", "2d", "1/3", "2/3", 0.75], ["O", "4f", "1/3", "2/3", 0.0827], ["O", "6h", 0.8119, 0.6238, 0.25]]}}, "values": {"formation_energy_eV_per_atom": -2.203, "energy_above_hull_meV_per_atom": 0, "band_gap_eV": 2.84, "gap_is_direct": false, "least_direct_gap_eV": 2.86, "density_g_per_cm3": 7.47, "volume_Å3_per_atom": 15.01, "magnetic_order": "antiferromagnetic", "kind_of_order_is_decided_in_this_method": true, "net_moment_μB_per_formula_unit": 0.0, "band_gap_with_spin_orbit_eV": 2.39, "dimensions_of_bonding": 3, "is_polar": false, "nearest_neighbours_Å": {"C–O": 1.28, "Pu–O": 1.8, "Tl–O": 3.07}, "neighbours": {"Tl": "12 O (6 at 3.07 and 6 at 3.14 Å) [TlO₁₂ icosahedron]", "Pu": "8 O (2 at 1.80 and 6 at 2.56 Å, the nearest two 180° apart) [distorted PuO₈ hexagonal bipyramid]", "C": "3 O at 1.28 Å", "O1": "1 Pu at 1.80 Å and 3 Tl at 3.07 Å", "O2": "1 C at 1.28 Å, 2 Pu at 2.56 Å and 2 Tl at 3.14 Å"}, "shortest_distances_of_other_pairs_Å": {"Tl–Pu": 3.97}, "lowest_mixture_of_other_formulas": [{"formula": "TlCO3", "space_group": "R-3", "share_of_atoms": 0.625, "formation_energy_eV_per_atom": -1.305, "structure_is_by_analogy": true}, {"formula": "PuO2", "space_group": "Fm-3m", "share_of_atoms": 0.375, "formation_energy_eV_per_atom": -3.613, "structure_is_from": "the Materials Project"}], "energy_above_that_mixture_meV_per_atom": -33}, "notes_on_the_results": {"notes": ["The lowest orders that were compared lie within 1 meV per magnetic atom of each other, so in this method the crystal would order only below about 10 K, if at all, unless other pairs of spins couple more strongly.", "Through its 12 O, Tl shares faces with 2 Tl and 6 Pu, edges with 6 Tl, and corners with 6 C. Through its 8 O, Pu shares faces with 6 Tl, edges with 3 C, and corners with 6 Pu. Through its 3 O, C shares edges with 3 Pu, and corners with 6 Tl.", "The formation energy is relative to hcp Tl, Pu's fitted energy, graphite and O₂'s fitted energy.", "The relaxed crystal is itself among the listed phases, one built by analogy with a form of KPuCO₅.", "Occupations of the f shells' natural orbitals, out of 1 for each spin, with U = 1 eV on Pu: Pu, majority 0.99 × 3, 0.64, 0.27 × 2, 0.06 and minority 0.49, 0.18 × 2, 0.06, 0.01 × 3. These 5f orbitals are found without spin–orbit coupling, which would mix them, so the real states are combinations of them.", "The electrons with a U may settle in several states, and this is the lowest that a search found in this cell."]}, "run_times": {"relaxation_and_ground_state": ["r²SCAN+U single point, 10 runs: from 15 s (16 atoms, 75 k-points, light settings) to 40 s (16 atoms, 100 k-points, spin-polarised, light settings) on 4 vCPUs (Intel Xeon), summing to 5.0 min.", "r²SCAN+U single point, 5 runs (spin-polarised): from 15 s (32 atoms, 50 k-points, light settings) to 40 s (32 atoms, 72 k-points, light settings) on 16 vCPUs (Intel Xeon), summing to 2.0 min.", "r²SCAN+U search for the lowest filling of the orbitals, 2 runs (spin-polarised, light settings): 12 s (16 atoms, 18 k-points) and 26 s (32 atoms, 8 k-points) on 4 vCPUs (Intel Xeon).", "r²SCAN+U relaxation, 3 runs (spin-polarised): from 33 s (16 atoms, 256 k-points, 2 steps) to 2.3 min (32 atoms, 128 k-points, 2 steps) on 16 vCPUs (Intel Xeon), summing to 3.9 min.", "r²SCAN+U single point with band energies, 3 runs (32 atoms, spin-polarised): from 41 s (16 k-points, bands at 13 k-points) to 1.8 min (128 k-points, bands at 59 k-points) on 16 vCPUs (Intel Xeon), summing to 3.9 min.", "r²SCAN+U+SOC single point with band energies, 2 runs (32 atoms, 16 k-points): 6.5 min (bands at 13 k-points) and 49 min (with a search for the band edges over many further k-points) on 16 vCPUs (Intel Xeon).", "Together these used 18 vCPU-hours."]}}